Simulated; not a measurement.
{"formula": "Cr3Si", "space_group": "Pm-3n", "property": "optical response and colour of a metal", "method": {"name": "r²SCAN", "program": "dft", "known_error": "In our tests on 21 metals, its reflectance near 633 nm missed the measured one by 4 percentage points in the median, but by 19 to 28 in copper, TiN and AuAl₂, and in an earlier test by 38 in VN."}, "notes": ["The spectrum is that of independent particles, without local fields or spin–orbit coupling. The free electrons' damping isn't calculated, but taken as 0.1 eV. The transitions between bands are smeared by 0.1 eV, and their lifetimes, which would smooth peaks and dips, are left out.", "A reflectance is a flat surface's at normal incidence, and the colour is that of its mirror reflection in daylight. They and ε are means over polarisations. The film is free-standing and has that mean ε, and the sunlight is AM1.5G. The sphere is far smaller than the wavelength, and a value for a range is a mean over photon energy.", "These are the figures of the magnetic order that is given, and can change much with that order. The plasma energy and colour can be far off if the moments are false. Its magnetic order, with its orbitals, has less symmetry than the structure, and so adds to any difference between polarisations. Domains, or warmth, would average that part out.", "The lowest plasmon is taken as the first energy at which ε₁ rises through zero with an ε₂ under 2, or under 5 if that zero is sharp. The strongest peak of energy loss can lie far higher. Over 8 eV ε₁ often grazes zero, so the plasmon can be many eV wide, and another zero could have counted. Its energy hasn't been tested against measurement.", "The remaining notes are on the crystal's structure and ground state.", "r²SCAN can give a metal moments that are too large, or that the real one lacks, and can choose the wrong order."], "caution": "The crystal's structure or ground state is in some doubt; see the notes after the results.", "structure": {"cell": {"a": 4.509}, "sites": [["Cr", "6c", 0.25, 0, 0.5], ["Si", "2a", 0, 0, 0]], "relaxed_in": "r²SCAN", "starting_structure": "a measured one from the Crystallography Open Database"}, "values": {"unscreened_plasma_energy_of_free_electrons_eV": 4.21, "lowest_plasmon_eV": 22.25, "interband_onset_eV": null, "reflectance_percent": {"450 nm": 62, "550 nm": 61, "633 nm": 62, "650 nm": 62}, "permittivity_at_633_nm": {"ε1": 3.0, "ε2": 38}, "interband_ε2": {"0.5 eV": 40, "0.75 eV": 44, "1 eV": 34, "1.25 eV": 38, "1.5 eV": 37, "2 eV": 37, "3 eV": 24, "5 eV": 10}, "colour_CIELAB": {"L*": 83, "a*": 0, "b*": 0, "C*": 0}, "sunlight_absorbed_by_an_opaque_piece_percent": 38, "daylight_through_a_10_nm_film_percent": 12, "width_of_hyperbolic_range_eV": null, "absorption_of_a_small_sphere_in_water_um2_per_um3": {"400 to 700 nm": 8.6, "700 to 1350 nm": 3.1}, "mean_interband_ε2_from_800_to_2500_nm": 39}, "ground_state": {"method": "r²SCAN", "program": "dft", "energy_above_hull_meV_per_atom": 0, "magnetic_order": "antiferromagnetic"}, "notes_on_the_results": {"notes": ["The free electrons' plasma energy is 4.21 eV (4.3 at 55° from a, 4.2 at 45° from c and 4.2 at 35° from a). The mean ε₁ first rises through zero at 0.59 eV, but with an ε₂ of 49 that is too damped to count as a plasmon. The lowest zero that is sharp, or has little loss, is the plasmon at 22.25 eV.", "Up to 8 eV, the mean ε₂ of the transitions between bands has local peaks of 43 at 0.7 eV, 42 at 1.8 eV and 7.6 at 7.3 eV. It is already over 1 at 0.3 eV, the lowest energy that is looked at, so no onset is given. A clear window, in which it stays under 1 just above the plasmon, is looked for only where the plasmon lies under 5 eV.", "At 633 nm, depending on the polarisation, the reflectance runs from 58 to 64%, a contrast of 6 points.", "The absorption of a small sphere of it in water has no strong, clear peak between 0.5 and 5 eV, but rises to 54 μm² per μm³ by 5 eV. The sphere's plasmon needs ε₁ near −3.5 and a small ε₂.", "From 2.03 eV to 2.60 eV, ε₁ is negative for one polarisation and positive for another. But to count as hyperbolic it has to be larger in size than ε₂ in both, and no such range is 0.05 eV wide. Within that stretch it comes nearest at 2.50 eV, where ε is −3.5 + 30i at 35° from a and 3.9 + 34i at 55° from a.", "The order of its spins splits polarisations that the structure makes alike, so its contrast between polarisations and any hyperbolic range may owe something to that order, and aren't given as values.", "The remaining notes are on the crystal's structure and ground state.", "Learned potentials relaxed some other structures of this formula and put them higher, and DFT didn't calculate them, so one may still be lower.", "In its magnetic order, a distortion strains the crystal by up to 0.4%, which is averaged out in the structure that is given."]}, "run_times": {"this_property": ["r²SCAN single point with independent-particle optics (8 atoms, 1,024 k-points, 61 empty bands, spin-polarised): 23 min on 4 vCPUs (AMD EPYC)."]}}